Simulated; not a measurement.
{"formula": "Ti4AuIn", "space_group": "Cmmm", "property": "Mössbauer parameters", "of": {"nucleus": "197Au"}, "method": {"name": "r²SCAN", "program": "dft", "known_error": "Those of linear gold(I) were 11 to 38% too small, and those of square-planar gold(III) up to 1.9 mm/s off, most of all where the measured one is near zero."}, "notes": ["Spin–orbit coupling is left out, which can move the gradients at and beside Au and In. In our tests it moved some heavy elements' by next to nothing, and Bi's in Bi₂Se₃ by over half.", "The line was fitted to shifts from −1.47 to +2.45 mm/s, so one outside that range may be further off."], "values": {"sites": {"Au": {"isomer_shift_mm_per_s": null, "quadrupole_splitting_mm_per_s": -3.22, "Vzz_1e21_V_per_m2": -30.3, "asymmetry": 0.0, "Vzz_axis": "along b"}}}, "structure": {"cell": {"a": 4.011, "b": 13.15, "c": 4.002}, "sites": [["Ti", "4i", 0, 0.3259, 0], ["Ti", "4j", 0, 0.1737, 0.5], ["Au", "2a", 0, 0, 0], ["In", "2c", 0.5, 0, 0.5]], "relaxed_in": "r²SCAN", "starting_structure": "a calculated one from the Alexandria database"}, "ground_state": {"method": "r²SCAN", "program": "dft", "energy_above_hull_meV_per_atom": 56, "magnetic_order": "none"}, "notes_on_the_results": {"notes": ["The parameters are for atoms at rest. Velocities are for the γ ray of 77.3 keV. The splitting has the sign of eQVzz, for the ground level's tabulated quadrupole moment Q of +547 mb (Stone, IAEA, INDC(NDS)-0833, 2021).", "At Au the isomer shift comes out as +3.73 mm/s.", "By Löwdin's projections in the DFT code, Au's d orbitals hold 9.58 electrons, and dxy + dx²−y² − (dxz + dyz)/2 − dz² is −0.03, with z along the axis of Vzz. These counts move charge from anions to cations, so they compare only between sites with like neighbours, and to about 0.03 electron. A positive imbalance makes Vzz more positive, but uneven p orbitals, which aren't counted, often outweigh it.", "The isomer shift is against a source in Pt, from the density at the nucleus by a straight line that is fitted to the measured shifts of 12 sites. It misses those by nearly a fifth of their range, so the shift isn't given as a value."]}, "run_times": {"this_property": ["r²SCAN single point with electric field gradients (6 atoms, 3,822 k-points): 51 s on 4 vCPUs (Intel Xeon).", "r²SCAN single point with electric field gradients on a coarser k-mesh as a check (6 atoms, 1,728 k-points): 47 s on 4 vCPUs (Intel Xeon).", "r²SCAN single point (6 atoms, 864 k-points): 20 s on 4 vCPUs (AMD EPYC).", "Together these used 7.9 vCPU-minutes."]}}